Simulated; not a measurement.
{"formula": "V2Rh2Au", "space_group": "P4/mbm", "property": "magnetocrystalline anisotropy and orbital moments", "method": {"name": "r²SCAN with spin–orbit coupling, in the projected form, by second variation, summed by tetrahedra, without the spins' canting", "program": "dft", "known_error": "On 20 ferromagnetic metals in our tests, given their measured structures and orders, it had the measured easy direction for 16 and the anisotropy constant within a factor of two for 10, but another order can reverse its sign. r²SCAN has no unique form for spins that can tilt. On 60 random magnets with small cells, in the DFT code but with smearing, older PAW data and coarser k-meshes, the spin–orbit part in its multicollinear form, which we trust less, differed from the projected form's by a median of 21%, and had the other sign for 6."}, "notes": ["In the calculated order, spins are parallel out to 2.77 Å, and opposed in all of the V–V pairs at 3.35 Å and in half at 3.85 Å. The real crystal's pattern can be another.", "With so heavy an element, second variation can be a third off a self-consistent result.", "The anisotropy is for 0 K, and includes the dipolar energy. We haven't tested the orbital moments against measurements.", "The remaining notes are on the crystal's structure and ground state.", "r²SCAN can give a metal moments that are too large, or that the real one lacks, and can choose the wrong order."], "structure": {"cell": {"a": 7.276, "c": 2.774}, "sites": [["V", "4g", 0.1628, 0.6628, 0], ["Rh", "4h", 0.3671, 0.8671, 0.5], ["Au", "2b", 0, 0, 0.5]], "relaxed_in": "r²SCAN", "starting_structure": "a calculated one from the Alexandria database"}, "values": {"anisotropy_constant_MJ_per_m3": -0.16, "anisotropy_energy_meV_per_magnetic_atom": -0.036, "easy_plane_at_right_angles_to": "c", "direction_is_clear_of_the_k_point_error": true, "orbital_moments_μB": {"spins along c": {"Rh": 0.008, "Au": 0.017}, "spins along a": {"Rh": 0.004, "Au": 0.004}}}, "ground_state": {"method": "r²SCAN", "program": "dft", "energy_above_hull_meV_per_atom": 81, "magnetic_order": "antiferromagnetic"}, "notes_on_the_results": {"notes": ["Spin–orbit coupling is added to the collinear state by second variation. In r²SCAN the spin moments within atomic spheres are V ±0.97; Rh ±0.04; Au ±0.03 and 0.00 μB.", "The spins lie in the plane at right angles to c. Along c they cost 0.0359 meV per magnetic atom more, so K = −0.157 MJ/m³, to within about 0.056 from the k-points and how they are summed.", "In meV per magnetic atom, the energy along a less that along c is made of −0.0214 from spin–orbit coupling in second variation with smearing, −0.0255 from removing the smearing and +0.0111 from the dipolar fields between the atoms (without a sample's shape). Half the change in each element's spin–orbit energy is V +0.0010, Rh −0.0242, Au +0.0087. That splits what two elements cause together equally between them, and would add up to the first part if second order were exact. The shares leave out what removing the smearing adds, so they are at best a rough guide to which element causes the anisotropy.", "Orbital moments are means over a site's atoms, projected on orthogonalised (Löwdin) atomic orbitals, in second variation, and positive where parallel to the atom's spin.", "The dipolar part is summed over the spin density of the run without spin–orbit coupling. It leaves out each atom's field on itself, taking an atom to be all the points that lie nearest to it.", "In its projected form, r²SCAN sees the spin density only along the direction that is being tested, so a tilt of the spins away from that direction has no exchange field. Symmetry lets the spins cant when they lie along some of these directions. The projected form leaves out the energy of that canting, which can exceed the whole anisotropy, and reverse its sign.", "The finest k-mesh has 1,296 points. The directions' energies are summed on it by tetrahedra, which have no smearing but converge more slowly with the k-mesh. The density, the spin and orbital moments and the elements' shares have a Gaussian smearing of 0.1 eV. The PAW data and the cutoff, of 495 eV, are the defaults of the DFT code."]}, "run_times": {"this_property": ["r²SCAN single point (20 atoms, 162 k-points, spin-polarised): 26 s on 8 vCPUs (Intel Xeon).", "NumPy and SciPy, dipolar sum over the spin density: 8 s on 8 vCPUs (Intel Xeon).", "r²SCAN single point with force-theorem magnetic anisotropy, continued from the converged state (20 atoms, 162 k-points, 1,296-point k-mesh for the non-self-consistent bands, spin-polarised): 5.5 min on 8 vCPUs (Intel Xeon).", "Together these used 48 vCPU-minutes."]}}